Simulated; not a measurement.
{"formula": "K2CaZn2Se4", "space_group": "C2/m", "property": "relaxed structure and formation energy", "method": {"name": "r²SCAN+rVV10", "program": "dft"}, "notes": ["A learned potential took the relaxation's first steps, and DFT finished it. No distortion of lower symmetry was looked for, except any that an order of spins or orbitals brings, so the crystal may be unstable against one.", "The hull is built from a list of measured and predicted phases of these elements, in the same method. Most of those were relaxed by a learned potential and then loosely by DFT, which in a few left the potential's cell as it was.", "A label such as Se1 counts that element's sites, in the structure's order.", "The formation energy is relative to bcc K, fcc Ca, hcp Zn and trigonal Se.", "Our list of phases has no other structure of this formula, so none was compared.", "The gap in r²SCAN+rVV10 is typically 20 to 30% too narrow, by our tests."], "structure": {"cell": {"a": 15.613, "b": 4.091, "c": 7.838, "beta": 109.88}, "sites": [["K", "4i", 0.1246, 0, 0.5461], ["Ca", "2a", 0, 0, 0], ["Zn", "4i", 0.3283, 0, 0.0226], ["Se", "4i", 0.2082, 0, 0.1784], ["Se", "4i", 0.4775, 0, 0.243]], "relaxed_in": "r²SCAN+rVV10", "before_relaxation": {"source": "a calculated one from the Alexandria database", "space_group": "C2/m", "cell": {"a": 15.917, "b": 4.152, "c": 7.984, "beta": 109.67}, "sites": [["K", "4i", 0.124, 0, 0.5477], ["Ca", "2a", 0, 0, 0], ["Zn", "4i", 0.3285, 0, 0.0228], ["Se", "4i", 0.2079, 0, 0.1761], ["Se", "4i", 0.4771, 0, 0.2405]]}}, "values": {"formation_energy_eV_per_atom": -1.382, "energy_above_hull_meV_per_atom": 4, "cohesive_energy_eV_per_atom": 3.41, "band_gap_eV": 2.25, "gap_is_direct": false, "least_direct_gap_eV": 2.35, "density_g_per_cm3": 3.98, "volume_Å3_per_atom": 26.16, "magnetic_order": "none", "dimensions_of_bonding": 3, "is_polar": false, "nearest_neighbours_Å": {"Zn–Se": 2.38, "Ca–Se": 2.9, "K–Se": 3.35}, "neighbours": {"K": "7 Se at 3.35 to 3.55 Å", "Ca": "6 Se (4 at 2.90 and 2 at 3.07 Å) [CaSe₆ octahedron]", "Zn": "4 Se (1 at 2.38, 2 at 2.53 and 1 at 2.56 Å) [ZnSe₄ tetrahedron, angles 104 to 114°]", "Se1": "3 Zn (2 at 2.53 and 1 at 2.56 Å), 1 Ca at 3.07 Å and 3 K (2 at 3.44 and 1 at 3.55 Å)", "Se2": "1 Zn at 2.38 Å, 2 Ca at 2.90 Å and 4 K (2 at 3.35 and 2 at 3.37 Å)"}, "shortest_distances_of_other_pairs_Å": {"Zn–Zn": 3.11, "Ca–Zn": 3.42, "K–K": 3.71, "K–Zn": 3.8}, "lowest_mixture_of_other_formulas": [{"formula": "K2Zn3Se4", "space_group": "Ibam", "share_of_atoms": 0.5, "formation_energy_eV_per_atom": -1.054, "structure_is_from": "the Materials Project"}, {"formula": "K2ZnSe2", "space_group": "Ibam", "share_of_atoms": 0.278, "formation_energy_eV_per_atom": -1.225, "structure_is_from": "the Materials Project"}, {"formula": "CaSe", "space_group": "Fm-3m", "share_of_atoms": 0.222, "formation_energy_eV_per_atom": -2.337, "structure_is_from": "the Materials Project"}], "energy_above_that_mixture_meV_per_atom": 4}, "notes_on_the_results": {"notes": ["Through its 6 Se, Ca shares edges with 2 Ca and 4 Zn, and corners with 2 Zn. Through its 4 Se, Zn shares edges with 2 Ca and 2 Zn, and corners with 1 Ca and 2 Zn (Zn–Se–Zn 108°). That count leaves out K.", "No moments survive from a start with parallel spins.", "The band gap is indirect, from the zone-boundary point k = (1, 0, −0.5) to Γ. The least direct gap lies at Γ. Here k is in the reciprocal axes of the conventional cell."], "on_the_method": {"known_error": "On compounds with a large volume per atom in our tests, it missed measured formation enthalpies by 0.06 eV per atom and volumes by 1.7% on average. Its competing phases and elements may have used any of our builds. Put on one zero, their energies agreed within 0.13 meV per atom in nine of ten, but about one magnetic run in fifty ended in another state."}}, "run_times": {"relaxation_and_ground_state": ["The learned potential PET-MAD, first guess at the structure, which DFT may not use (9 atoms): 12 s on 4 vCPUs (AMD EPYC).", "r²SCAN+rVV10 single point, 2 runs (9 atoms): 22 s (48 k-points, spin-polarised) and 34 s (160 k-points) on 4 vCPUs (Intel Xeon).", "r²SCAN+rVV10 relaxation (9 atoms, 48 k-points, 6 steps): 8 s on 16 vCPUs (AMD EPYC).", "r²SCAN+rVV10 single point with band energies (9 atoms, 48 k-points, bands at 91 k-points): 8 s on 16 vCPUs (AMD EPYC).", "r²SCAN+rVV10 single point with band energies (9 atoms, 48 k-points, bands at 21 k-points): 8 s on 4 vCPUs (Intel Xeon).", "Together these used 9.3 vCPU-minutes."]}}